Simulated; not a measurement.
{"formula": "ScHfWO6", "space_group": "P4_2nm", "property": "band gap and magnetic moments under pressure", "method": {"name": "r²SCAN+U (U = 3 eV on W), from cells of slightly less and more volume with the shape and atoms relaxed, at 0 K", "program": "dft", "known_error": "In our tests of r²SCAN on nine mostly stiff crystals without moments, the gap's dE/d ln V was on average 1.0 eV from the measured one and its dE/dP 7 meV per GPa, though a soft crystal's error per GPa can be many times that, and those tests say nothing of a magnet's slopes."}, "notes": ["The slopes leave out spin–orbit coupling, which can change them.", "The remaining notes are on the crystal's structure and ground state.", "The gap in r²SCAN+U may be too narrow, but a U on Mo or W can also open a gap in a crystal that is really a metal.", "The magnetic orders were compared without spin–orbit coupling, which is strong on W, and can change which is lowest.", "r²SCAN+U can choose the wrong magnetic order, or give one to a crystal that really has none.", "A U can give moments to a compound with one d electron that really has none, as it does the metal SrVO₃, and VO₂, whose ions really pair."], "structure": {"cell": {"a": 4.743, "c": 9.585}, "sites": [["Sc", "2a", 0, 0, 0], ["Hf", "2a", 0, 0, 0.3393], ["W", "2a", 0, 0, 0.67], ["O", "4c", 0.1912, 0.1912, 0.5079], ["O", "4c", 0.1934, 0.1934, 0.8303], ["O", "4c", 0.2123, 0.2123, 0.1732]], "relaxed_in": "r²SCAN+U (U = 3 eV on W)", "starting_structure": "a calculated one from the Alexandria database"}, "values": {"gap_slope_with_pressure_meV_per_GPa": -5.0, "gap_slope_with_log_volume_eV": 1.1, "least_direct_gap_slope_with_log_volume_eV": 1.12, "log_moment_slope_with_log_volume": 0.25, "hydrostatic_bulk_modulus_GPa": 220}, "ground_state": {"method": "r²SCAN+U", "program": "dft", "energy_above_hull_meV_per_atom": 33, "band_gap_eV": 2.0, "band_gap_with_spin_orbit_eV": 1.97, "magnetic_order": "antiferromagnetic"}, "notes_on_the_results": {"notes": ["With 2% less and more volume (steps of 0.02 in ln V), and the shape and atoms relaxed, in the same magnetic order, the pressure changes by +4.60 and −4.19 GPa, which is a bulk modulus of 220 GPa. Each 1% of volume changes a by 0.38% and c by 0.24%.", "The r²SCAN+U gap changes by −22 meV when squeezed and by +22 meV when stretched, so dE/d ln V is 1.10 eV and dE/dP is −5.0 meV per GPa.", "The gap stays direct, so the least direct gap has nearly the same slope.", "The integral of the spin density's size, which is 0.13 μB per atom, changes by −0.49% when squeezed and by +0.52% when stretched, so d ln m/d ln V is 0.25."]}, "run_times": {"this_property": ["r²SCAN+U relaxation in a fixed cell, 7 runs (36 atoms, 90 k-points, spin-polarised): from 2.5 min (4 steps) to 4.8 min (6 steps) on 16 vCPUs (AMD EPYC), summing to 24 min.", "r²SCAN+U single point with band energies, 3 runs (36 atoms, 90 k-points, bands at 81 k-points, spin-polarised): 2.0 to 2.7 min each on 16 vCPUs (AMD EPYC), summing to 6.8 min.", "Together these used 8.1 vCPU-hours."]}}